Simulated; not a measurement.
{"material": "amorphous SiO₂/largely crystalline HfO₂ with an oxide layer of 75% Ho and 25% Gd", "family": "dipole layers between amorphous silica and largely crystalline hafnia", "design": {"dopant": "Ho", "codopant": "Gd", "share": 25}, "added_cations_1e14_per_cm2": {"Gd": 1.81, "Ho": 5.44}, "method": "Learned potentials made this structure. NEP89 quenched the two films, and PET-MAD relaxed them, and then, with every mass set to 25 u, melted the middle of the stack at 5000 K, held it at 3200 K for 4.5 ps, cooled it to 1400 K in 9 ps and then to 100 K, and relaxed it. r²SCAN in VASP at 420 eV (PAW, Γ point, dipole correction) then relaxed it for up to 12 steps, towards 0.12 eV/Å. Atoms tagged 0 stayed where the potentials put them, and those tagged 2 moved as one body. A threshold shift is the vacuum step of a blank, which is the same stack with a layer of HfO₂, less this stack's. The learned potential is poor for open 4f shells, so it melted Y in place of Gd, and only the DFT relaxation tells the two apart. There Gd is trivalent, with its 4f electrons held in the core, so their levels are left out of the gap. The learned potential is poor for open 4f shells, so it melted Y in place of Ho, and only the DFT relaxation tells the two apart. There Ho is trivalent, with its 4f electrons held in the core, so their levels are left out of the gap. Our DFT code has no PAW file of Eu, Gd or Yb with 4f in the core, so VASP calculated these cells. The undoped ones are our DFT code's.", "check_against_measurements": "This method missed its check: for six elements, differences between mean shifts were 0.32 V off, where 0.25 was allowed and predicting no change gives 0.44. That supports a large change's direction, and not its size. The other quantities are unchecked. Measured with Gd alone, in other stacks: about −0.35 V from a cap of unknown dose, though +0.11 V without the gate's silicon overlayer (Caraveo-Frescas et al., Applied Physics Letters, 2012). No measured shift was compared for Ho.", "limits": "There is no silicon channel, gate metal or fixed charge, and the layer was put at the interface by hand. The potentials have no explicit long-range electrostatics. PET-MAD's energies favour large dipoles more than r²SCAN's do, so it probably exaggerates differences between layers. The slab's free faces can set its gap. The melt's height is fixed by an assumed volume for each oxide, which the added thickness mostly repeats.", "note": "This is one small glass. Its step scatters from glass to glass by 0.6 to 1.2 V, depending on the layer, so only the mean of many is a prediction. A state's shares are of its weight inside VASP's PAW spheres, and another division would give other shares.", "caution": "Some of these results are doubtful; see the notes after them.", "zero_of_the_shifts": "The blank only adds HfO₂ to HfO₂, which should shift nothing, yet its vacuum step lies 0.26 ± 0.05 V from that of the stack with no layer, for an unknown cause. So the zero of these shifts is unsure by about that much, and those from the blank were mostly more negative than the measured ones. This layer's mean shift is negative from the blank and positive from the stack with no layer, so the calculation doesn't show which way it moves a threshold.", "threshold_shift_of_all_cells_V": {"mean": -0.245, "standard_error": 0.076, "cells": 127, "mean_from_the_stack_with_no_layer": 0.015}, "r2SCAN": {"vacuum_step_hafnia_less_silica_eV": -0.309, "slab_gap_eV": 4.487, "highest_filled_state_shares": {"O": 0.95, "Si": 0.0, "Hf": 0.05, "Gd": 0.0, "Ho": 0.0}, "lowest_empty_state_shares": {"O": 0.42, "Si": 0.24, "Hf": 0.11, "Gd": 0.11, "Ho": 0.12}, "threshold_shift_V": -1.276, "largest_force_left_eV_per_angstrom": 0.142, "dopants": {"Gd": {"effective_coordination_number": 5.03, "oxygen_bond_angstrom": 2.259, "share_of_its_oxygens_on_Si": 0.82, "share_of_its_oxygens_on_Hf": 0.27}, "Ho": {"effective_coordination_number": 5.22, "oxygen_bond_angstrom": 2.237, "share_of_its_oxygens_on_Si": 0.5, "share_of_its_oxygens_on_Hf": 0.54}}, "Si_O_Si_bridges": 42, "oxygens_on_one_Si": 13, "O_O_bonds": 0}, "structure_from_the_learned_potentials": {"cell_angstrom": [10.5, 10.5, 29.0], "elements": "O O Si O O O O Si O O O Si O O O Si O Si Si O O O O O O O Si O Si Si O O O Si O O Si O Si O Si O O O O Si O O Si O Si O O O O Si O O Si O O Si Si O O Si Si O Si Si O O O Hf O Hf O Hf Hf Hf Hf Hf O O O O O Hf O O O O O O O Hf O Hf O Hf O Hf O O Hf O Hf O Hf O O O Hf O O O O Hf O O O O O Hf O Hf Hf O O O Hf O Hf O O O O Hf O Hf O O O O Gd O Ho Ho Ho O O Ho Ho O Ho O O O O O O Gd O O", "tags": "01110110011110011111010011011001010100000110011000001100011110110000110111122212122222121112121122212221112212111122212212121121121111112222212111111111111111111111", "positions_angstrom": [[8.967, 6.445, 8.168], [9.528, 0.786, 13.264], [5.465, 0.325, 13.176], [4.759, 6.901, 9.669], [9.405, 0.626, 8.054], [10.365, 7.927, 11.47], [9.388, 4.878, 10.418], [9.169, 3.607, 6.299], [5.308, 5.463, 5.34], [0.753, 5.391, 12.395], [8.236, 8.914, 12.652], [8.812, 7.712, 11.719], [2.914, 5.795, 11.379], [7.286, 8.563, 7.932], [1.901, 3.538, 7.581], [2.242, 9.077, 15.52], [8.637, 0.16, 10.713], [2.07, 4.367, 8.965], [9.68, 10.405, 9.464], [2.733, 9.602, 9.747], [4.008, 9.13, 7.421], [3.701, 4.616, 9.045], [6.119, 5.39, 7.773], [0.86, 5.498, 8.841], [4.981, 0.132, 11.617], [7.072, 0.72, 12.873], [3.455, 10.267, 8.416], [9.328, 3.962, 13.212], [1.955, 0.191, 10.727], [6.698, 5.622, 6.221], [3.082, 10.198, 5.259], [0.56, 0.531, 10.014], [2.336, 0.606, 7.592], [8.451, 10.499, 12.336], [7.866, 4.524, 5.874], [1.556, 3.158, 12.998], [9.377, 0.523, 6.427], [7.292, 7.122, 5.865], [1.704, 3.716, 5.978], [3.676, 7.601, 5.125], [1.979, 0.696, 5.997], [1.734, 10.106, 12.204], [4.345, 7.602, 12.218], [3.804, 6.419, 7.305], [4.608, 0.813, 8.939], [2.234, 4.249, 11.897], [5.45, 2.596, 10.736], [8.884, 2.026, 5.975], [8.414, 7.812, 8.842], [9.402, 3.874, 7.884], [4.685, 5.792, 8.496], [0.396, 0.261, 5.85], [2.954, 1.47, 10.792], [4.755, 1.528, 13.984], [2.661, 4.949, 5.415], [9.754, 5.168, 8.789], [0.123, 4.007, 5.617], [1.759, 3.712, 10.42], [5.387, 3.741, 11.888], [5.618, 5.254, 11.349], [7.908, 7.55, 10.364], [7.172, 8.71, 6.298], [9.63, 5.045, 12.038], [3.819, 3.766, 12.411], [8.358, 9.813, 5.929], [4.127, 9.036, 5.804], [3.829, 6.07, 5.722], [2.122, 2.226, 5.422], [4.471, 6.394, 11.186], [4.556, 1.26, 10.52], [5.762, 9.239, 5.632], [9.67, 8.844, 9.013], [8.656, 6.299, 12.568], [7.331, 2.531, 17.546], [5.4, 9.575, 14.191], [3.877, 9.367, 22.34], [0.375, 5.486, 23.82], [2.124, 1.531, 23.444], [3.79, 8.516, 18.386], [7.372, 4.123, 22.35], [5.836, 5.485, 19.697], [2.125, 6.783, 23.448], [9.115, 5.533, 21.868], [7.377, 7.931, 23.875], [9.113, 0.282, 21.857], [0.375, 7.929, 23.871], [3.928, 9.537, 20.208], [0.374, 4.12, 22.346], [7.244, 9.515, 20.159], [2.794, 10.282, 18.015], [7.489, 1.462, 19.48], [5.628, 8.253, 22.059], [5.754, 4.193, 18.155], [2.124, 5.532, 21.865], [0.339, 4.247, 20.316], [0.768, 4.553, 14.543], [7.372, 2.678, 23.873], [7.374, 9.369, 22.34], [9.121, 3.007, 22.056], [9.109, 5.214, 19.762], [9.124, 8.253, 22.056], [0.373, 9.368, 22.342], [7.369, 0.236, 23.814], [9.066, 3.958, 18.163], [7.166, 8.259, 18.392], [0.421, 9.736, 20.226], [9.12, 1.532, 23.442], [5.623, 3.006, 22.059], [2.119, 0.406, 19.756], [5.626, 5.535, 21.867], [3.72, 1.739, 19.84], [5.338, 7.163, 18.672], [0.132, 2.849, 17.674], [3.811, 2.7, 16.412], [3.876, 0.233, 23.813], [2.126, 3.003, 22.054], [0.375, 2.676, 23.866], [9.235, 0.27, 19.432], [5.622, 0.283, 21.855], [3.875, 7.928, 23.871], [7.346, 4.253, 20.298], [2.125, 8.253, 22.056], [7.664, 6.652, 19.517], [5.626, 6.782, 23.453], [5.45, 1.679, 18.062], [3.992, 3.139, 18.376], [5.622, 1.529, 23.443], [3.651, 8.552, 16.273], [3.883, 4.637, 20.026], [0.366, 0.236, 23.813], [5.701, 0.459, 19.699], [2.505, 0.13, 15.126], [1.888, 5.421, 19.615], [8.989, 9.198, 18.237], [0.07, 6.312, 18.873], [6.85, 1.394, 15.935], [7.371, 5.486, 23.83], [9.123, 6.783, 23.452], [3.871, 2.675, 23.873], [3.875, 4.12, 22.347], [2.122, 0.28, 21.86], [9.154, 1.453, 17.558], [3.874, 5.485, 23.822], [2.557, 7.084, 18.818], [1.857, 7.772, 12.138], [1.987, 3.921, 18.203], [1.157, 1.192, 13.826], [4.54, 7.574, 14.415], [10.086, 7.506, 17.131], [0.558, 1.562, 19.174], [2.615, 5.118, 14.683], [7.818, 5.777, 15.112], [4.704, 0.605, 16.137], [6.328, 3.534, 13.163], [4.439, 3.874, 14.707], [5.651, 9.648, 18.018], [10.119, 5.894, 15.463], [7.704, 3.816, 15.881], [5.628, 5.805, 14.814], [0.474, 2.833, 15.611], [0.874, 8.877, 16.265], [7.91, 2.376, 14.254], [2.32, 8.108, 14.184], [7.85, 7.309, 16.696]]}, "structure_after_r2SCAN": {"cell_angstrom": [10.5, 10.5, 29.0], "elements": "O O Si O O O O Si O O O Si O O O Si O Si Si O O O O O O O Si O Si Si O O O Si O O Si O Si O Si O O O O Si O O Si O Si O O O O Si O O Si O O Si Si O O Si Si O Si Si O O O Hf O Hf O Hf Hf Hf Hf Hf O O O O O Hf O O O O O O O Hf O Hf O Hf O Hf O O Hf O Hf O Hf O O O Hf O O O O Hf O O O O O Hf O Hf Hf O O O Hf O Hf O O O O Hf O Hf O O O O Gd O Ho Ho Ho O O Ho Ho O Ho O O O O O O Gd O O", "tags": "01110110011110011111010011011001010100000110011000001100011110110000110111122212122222121112121122212221112212111122212212121121121111112222212111111111111111111111", "positions_angstrom": [[8.967, 6.445, 8.168], [9.551, 0.739, 13.192], [5.463, 0.284, 13.112], [4.759, 6.921, 9.636], [9.405, 0.626, 8.054], [10.362, 7.876, 11.363], [9.394, 4.859, 10.394], [9.169, 3.607, 6.299], [5.308, 5.463, 5.34], [0.803, 5.359, 12.337], [8.276, 8.864, 12.644], [8.827, 7.672, 11.693], [2.981, 5.772, 11.345], [7.286, 8.563, 7.932], [1.901, 3.538, 7.581], [2.179, 8.973, 15.282], [8.632, 0.106, 10.677], [2.073, 4.366, 8.961], [9.689, 10.39, 9.445], [2.713, 9.61, 9.746], [4.008, 9.13, 7.421], [3.704, 4.612, 9.024], [6.119, 5.39, 7.773], [0.86, 5.498, 8.841], [4.968, 0.087, 11.558], [7.072, 0.647, 12.807], [3.455, 10.267, 8.416], [9.383, 3.923, 13.155], [1.943, 0.243, 10.705], [6.698, 5.622, 6.221], [3.082, 10.198, 5.259], [0.557, 0.556, 9.972], [2.336, 0.606, 7.592], [8.462, 10.443, 12.298], [7.866, 4.524, 5.874], [1.6, 3.118, 12.946], [9.377, 0.523, 6.427], [7.292, 7.122, 5.865], [1.704, 3.716, 5.978], [3.676, 7.601, 5.125], [1.979, 0.696, 5.997], [1.696, 10.148, 12.164], [4.453, 7.598, 12.149], [3.804, 6.419, 7.305], [4.608, 0.813, 8.939], [2.282, 4.233, 11.878], [5.476, 2.575, 10.689], [8.884, 2.026, 5.975], [8.414, 7.812, 8.842], [9.402, 3.874, 7.884], [4.685, 5.792, 8.496], [0.396, 0.261, 5.85], [2.967, 1.494, 10.764], [4.761, 1.517, 13.866], [2.661, 4.949, 5.415], [9.754, 5.168, 8.789], [0.123, 4.007, 5.617], [1.778, 3.7, 10.402], [5.434, 3.725, 11.832], [5.671, 5.218, 11.239], [7.891, 7.545, 10.353], [7.172, 8.71, 6.298], [9.682, 5.013, 12.002], [3.874, 3.764, 12.375], [8.358, 9.813, 5.929], [4.127, 9.036, 5.804], [3.829, 6.07, 5.722], [2.122, 2.226, 5.422], [4.537, 6.374, 11.15], [4.566, 1.255, 10.506], [5.762, 9.239, 5.632], [9.685, 8.832, 8.971], [8.695, 6.259, 12.537], [7.231, 2.491, 17.4], [5.365, 9.542, 14.134], [3.772, 9.238, 22.006], [0.27, 5.356, 23.486], [2.019, 1.401, 23.109], [3.718, 8.396, 18.128], [7.267, 3.994, 22.016], [5.736, 5.399, 19.386], [2.02, 6.653, 23.114], [9.01, 5.404, 21.534], [7.272, 7.801, 23.541], [9.007, 0.153, 21.523], [0.269, 7.799, 23.537], [3.837, 9.435, 19.906], [0.269, 3.99, 22.011], [7.123, 9.376, 19.853], [2.729, 10.169, 17.714], [7.416, 1.324, 19.235], [5.522, 8.123, 21.725], [5.609, 4.133, 17.843], [2.018, 5.403, 21.531], [0.223, 4.133, 19.976], [0.814, 4.51, 14.47], [7.267, 2.548, 23.539], [7.269, 9.24, 22.006], [9.016, 2.877, 21.722], [9.002, 5.162, 19.468], [9.018, 8.123, 21.722], [0.268, 9.238, 22.008], [7.264, 0.106, 23.48], [8.955, 3.891, 17.915], [7.079, 8.17, 18.096], [0.321, 9.607, 19.902], [9.015, 1.403, 23.108], [5.518, 2.877, 21.725], [2.026, 0.275, 19.448], [5.521, 5.405, 21.532], [3.531, 1.652, 19.561], [5.26, 7.072, 18.361], [0.041, 2.802, 17.509], [3.706, 2.586, 16.21], [3.771, 0.104, 23.479], [2.021, 2.874, 21.72], [0.27, 2.547, 23.532], [9.173, 0.181, 19.134], [5.516, 0.154, 21.521], [3.77, 7.798, 23.536], [7.237, 4.153, 19.958], [2.02, 8.124, 21.722], [7.552, 6.566, 19.221], [5.521, 6.652, 23.119], [5.356, 1.633, 17.903], [3.864, 3.055, 18.147], [5.517, 1.399, 23.109], [3.52, 8.368, 16.077], [3.783, 4.545, 19.733], [0.261, 0.106, 23.479], [5.624, 0.325, 19.422], [2.521, 0.021, 14.926], [1.777, 5.344, 19.342], [8.883, 9.132, 17.938], [-0.022, 6.253, 18.625], [6.757, 1.359, 15.815], [7.266, 5.357, 23.496], [9.018, 6.654, 23.118], [3.766, 2.546, 23.538], [3.77, 3.99, 22.013], [2.016, 0.151, 21.526], [9.073, 1.418, 17.317], [3.769, 5.356, 23.488], [2.462, 7.01, 18.588], [1.914, 7.821, 11.905], [1.89, 3.87, 17.923], [1.138, 1.19, 13.803], [4.556, 7.518, 14.303], [10.018, 7.471, 16.897], [0.474, 1.446, 18.918], [2.671, 5.029, 14.604], [7.808, 5.688, 14.908], [4.626, 0.547, 15.988], [6.4, 3.516, 13.082], [4.51, 3.832, 14.646], [5.564, 9.565, 17.72], [10.12, 5.804, 15.353], [7.585, 3.788, 15.747], [5.64, 5.763, 14.658], [0.417, 2.765, 15.467], [0.737, 8.823, 15.901], [7.957, 2.307, 14.194], [2.339, 8.006, 13.954], [7.82, 7.22, 16.437]]}, "notes_on_the_results": {"known_limit": "Where our DFT code holds a lanthanide's 4f shell in the core, it uses pslibrary's PAW files with an added f projector. That projector was set by agreement with VASP, so a repeat in VASP isn't wholly independent. "}, "run_times": ["melt and quench of 2 cells with the learned potential PET-MAD, 64 runs (164 atoms): 2,476 to 5,236 s each on 4 vCPUs (AMD EPYC, Intel Xeon).", "r²SCAN relaxation in VASP, 128 runs (164 atoms): 1,748 to 6,874 s each on 16 vCPUs (AMD EPYC, Intel Xeon).", "HSE06 single point in VASP, 4 runs (164 atoms): 1,313 to 2,103 s each on 16 vCPUs (AMD EPYC, Intel Xeon)."]}